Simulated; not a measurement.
{"formula": "Ag2F", "space_group": "P-3m1", "property": "optical response and colour of a metal", "method": {"name": "r²SCAN", "program": "dft", "known_error": "In our tests on 21 metals, its reflectance near 633 nm missed the measured one by 4 percentage points in the median, but by 19 to 28 in copper, TiN and AuAl₂, and in an earlier test by 38 in VN."}, "notes": ["The spectrum is that of independent particles, without local fields or spin–orbit coupling. The free electrons' damping isn't calculated, but taken as 0.1 eV. The transitions between bands are smeared by 0.1 eV, and their lifetimes, which would smooth peaks and dips, are left out.", "A reflectance is a flat surface's at normal incidence, and the colour is that of its mirror reflection in daylight. They and ε are means over polarisations. The film is free-standing and has that mean ε, and the sunlight is AM1.5G. The sphere is far smaller than the wavelength, and a value for a range is a mean over photon energy. The dip is the lowest clear local minimum from 390 to 750 nm, and its place is only rough.", "r²SCAN puts the filled d bands of Ag too high, so any transitions from them begin too low, in a true metal by some tenths of an eV.", "The lowest plasmon is taken as the first energy at which ε₁ rises through zero with an ε₂ under 2, or under 5 if that zero is sharp. The strongest peak of energy loss can lie far higher."], "structure": {"cell": {"a": 2.995, "c": 5.723}, "sites": [["Ag", "2d", "1/3", "2/3", 0.3068], ["F", "1a", 0, 0, 0]], "relaxed_in": "r²SCAN", "starting_structure": "a measured one from the Crystallography Open Database"}, "values": {"unscreened_plasma_energy_of_free_electrons_eV": 4.78, "least_unscreened_plasma_energy_over_polarisations_eV": 2.27, "polarisation_of_plasmon_and_onset": "across c", "lowest_plasmon_eV": 2.22, "interband_onset_eV": 2.46, "width_of_clear_window_above_plasmon_eV": 0.24, "reflectance_percent": {"450 nm": 20, "550 nm": 14, "633 nm": 65, "650 nm": 66}, "permittivity_at_633_nm": {"ε1": 0.79, "ε2": 0.3}, "dip_in_reflectance": {"wavelength_nm": 530, "reflectance_percent": 11}, "interband_ε2": {"0.5 eV": 0.0, "0.75 eV": 0.0, "1 eV": 0.0, "1.25 eV": 0.0, "1.5 eV": 0.0, "2 eV": 0.0, "3 eV": 4.9, "5 eV": 3.1}, "colour_CIELAB": {"L*": 62, "a*": 42, "b*": 20, "C*": 47}, "sunlight_absorbed_by_an_opaque_piece_percent": 46, "daylight_through_a_10_nm_film_percent": 92, "width_of_hyperbolic_range_eV": 1.27, "absorption_of_a_small_sphere_in_water_um2_per_um3": {"400 to 700 nm": 31, "700 to 1350 nm": 5.6}, "mean_interband_ε2_from_800_to_2500_nm": 0.0}, "ground_state": {"method": "r²SCAN", "program": "dft", "energy_above_hull_meV_per_atom": 0, "magnetic_order": "none"}, "notes_on_the_results": {"notes": ["The free electrons' plasma energy is 4.78 eV (5.6 across c and 2.3 along c). The plasmon is given for light polarised across c, where the crystal conducts best. With the transitions between bands, the lowest plasmon lies at 2.22 eV, where that polarisation's ε₁ rises through zero and ε₂, with the free electrons' part, is 0.45. By axis, the lowest plasmons are: 2.22 eV across c and 0.85 eV along c.", "Up to 8 eV, the mean ε₂ of the transitions between bands has local peaks of 7.9 at 3.3 eV and 3.2 at 6.9 eV. For light polarised across c, the ε₂ of the transitions between bands first reaches 1 at 2.46 eV. It stays under 1 from the plasmon up to 2.46 eV, which is a clear window of 0.24 eV.", "At 633 nm, by axis, ε is −2.5 + 0.42i across c and 7.4 + 0.07i along c. Depending on the polarisation, it reflects 86% across c and 21% along c, a contrast of 65 points.", "Between 0.5 and 5 eV, a small sphere of it in water absorbs with its most prominent peak at 1.86 eV, where its cross-section for each volume is 271 μm² per μm³ and ε is −3.6 + 0.49i for the polarisation that absorbs most. The sphere's plasmon needs ε₁ near −3.5 and a small ε₂.", "From 0.90 eV to 2.17 eV the crystal is hyperbolic: ε₁ is negative for one polarisation and positive for another, and in both larger in size than ε₂. The loss matters least at 1.39 eV, where ε is −11 + 1.2i across c and 4.9 + 0.19i along c. Its lower end is set by the positive ε₁, where ε is 0.66 + 0.72i along c. Its upper end is set by the negative ε₁, where ε is −0.37 + 0.40i across c."]}, "run_times": {"this_property": ["r²SCAN single point with independent-particle optics (3 atoms, 1,800 k-points, 15 empty bands): 5.2 min on 4 vCPUs (AMD EPYC)."]}}